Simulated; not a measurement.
{"formula": "MgIrP", "space_group": "P-62m", "property": "relaxed structure and formation energy", "method": {"name": "r²SCAN", "program": "our DFT code", "known_error": "On compounds other than oxides and halides in our tests, it missed measured formation enthalpies by 0.06 eV per atom and volumes by 1.6% on average. Its competing phases and elements may have used any of our builds. Put on one zero, their energies agreed within 0.13 meV per atom in nine of ten, but about one magnetic run in fifty ended in another state."}, "notes": ["A learned potential took the relaxation's first steps, and DFT finished it. No distortion of lower symmetry was looked for, except any that an order of spins or orbitals brings, so the crystal may be unstable against one.", "The values with spin–orbit coupling rest on a further run, with no atom moved. All the others leave it out. In our tests on six compounds, our DFT code and VASP differed by 0.01 eV per atom on average in the coupling's effect on the formation energy.", "The hull is built from a list of measured and predicted phases of these elements, in the same method. Most of those were relaxed by a learned potential and then loosely by DFT, which in a few left the potential's cell as it was.", "In our tests the cohesive energies of 22 transition metals missed by 0.4 eV per atom on average, and a compound carries its elements' errors in proportion.", "The states at the Fermi level are averaged over about 0.1 eV.", "A label such as P1 counts that element's sites, in the structure's order.", "The formation energy is relative to hcp Mg, fcc Ir and black P (measured enthalpies usually start from red P or else from white P, which lies higher)."], "values": {"formation_energy_eV_per_atom": -0.695, "energy_above_hull_meV_per_atom": 20, "cohesive_energy_eV_per_atom": 4.77, "band_gap_eV": 0.0, "states_at_fermi_level_per_eV_per_atom": 0.18, "unenhanced_sommerfeld_coefficient_mJ_per_K2_per_mol_of_atoms": 0.43, "density_g_per_cm3": 9.4, "volume_Å3_per_atom": 14.58, "magnetic_order": "none", "formation_energy_with_spin_orbit_eV_per_atom": -0.683, "band_gap_with_spin_orbit_eV": 0.0, "states_at_fermi_level_with_spin_orbit_per_eV_per_atom": 0.19, "dimensions_of_bonding": 3, "is_polar": false, "nearest_neighbours_Å": {"Ir–P": 2.44, "Mg–P": 2.65}, "neighbours": {"Mg": "5 P (1 at 2.65 and 4 at 2.68 Å) and 6 Ir (2 at 2.84 and 4 at 2.97 Å)", "Ir": "4 P (2 at 2.44 and 2 at 2.45 Å), 2 Ir at 2.73 Å and 6 Mg (2 at 2.84 and 4 at 2.97 Å) [IrP₄ tetrahedron, angles 98 to 115°]", "P1": "6 Ir at 2.45 Å and 3 Mg at 2.65 Å [PIr₆Mg₃ tricapped trigonal prism]", "P2": "3 Ir at 2.44 Å and 6 Mg at 2.68 Å [PIr₃Mg₆ tricapped trigonal prism]"}, "shortest_distances_of_other_pairs_Å": {"Mg–Mg": 3.31}, "lowest_mixture_of_other_formulas": [{"formula": "Mg4Ir7P6", "space_group": "Im-3m", "share_of_atoms": 0.567, "formation_energy_eV_per_atom": -0.708, "structure_is_by_analogy": true}, {"formula": "Mg3Ir3P2", "space_group": "Pnma", "share_of_atoms": 0.267, "formation_energy_eV_per_atom": -0.66, "structure_is_by_analogy": true}, {"formula": "Mg3P2", "space_group": "Ia-3", "share_of_atoms": 0.167, "formation_energy_eV_per_atom": -0.824, "structure_is_from": "the Materials Project"}], "energy_above_that_mixture_meV_per_atom": 20}, "structure": {"cell": {"a": 6.364, "c": 3.742}, "sites": [["Mg", "3f", 0.4158, 0, 0], ["Ir", "3g", 0.7525, 0, 0.5], ["P", "1a", 0, 0, 0], ["P", "2d", "1/3", "2/3", 0.5]], "relaxed_in": "r²SCAN", "before_relaxation": {"source": "a calculated one from the Open Quantum Materials Database", "space_group": "P-62m", "cell": {"a": 6.398, "c": 3.755}, "sites": [["Mg", "3f", 0.4156, 0, 0], ["Ir", "3g", 0.7515, 0, 0.5], ["P", "1a", 0, 0, 0], ["P", "2d", "1/3", "2/3", 0.5]]}}, "notes_on_the_results": {"notes": ["Through its 5 P, Mg shares edges with 6 Mg and 6 Ir, and corners with 10 Mg (Mg–P–Mg 120 to 138°) and 6 Ir. Through its 4 P, Ir shares edges with 6 Mg and 2 Ir, and corners with 6 Mg and 10 Ir (Ir–P–Ir 100 to 142°).", "Another structure of this formula, one from OQMD in space group Pnma, lies 2 meV per atom above the crystal, which counts as a tie, and has nearly the same volume.", "No lower state came from starting with parallel spins."]}, "run_times": {"relaxation_and_ground_state": ["The learned potential PET-MAD, first guess at the structure, which DFT may not use (9 atoms): 12 s on 4 vCPUs (Intel Xeon).", "Our DFT code, r²SCAN single point, 5 runs (9 atoms): from 6 s (96 k-points, spin-polarised) to 15 s (832 k-points) on 4 vCPUs, summing to 54 s.", "Our DFT code, r²SCAN relaxation (9 atoms, 360 k-points, 5 steps): 20 s on 4 vCPUs (Intel Xeon).", "Our DFT code, r²SCAN relaxation (9 atoms, 832 k-points, 4 steps): 9 s on 16 vCPUs (AMD EPYC).", "Our DFT code, r²SCAN single point with band energies (9 atoms, 396 k-points, bands at 180 k-points): 11 s on 16 vCPUs (AMD EPYC).", "Our DFT code, r²SCAN single point with density of states (9 atoms, 200 k-points, 1,600-point k-mesh for the density of states): 9 s on 4 vCPUs (AMD EPYC).", "Our DFT code, r²SCAN+SOC single point with density of states (9 atoms, 200 k-points, 1,600-point k-mesh for the density of states): 11 s on 16 vCPUs (AMD EPYC).", "Together these used 15 vCPU-minutes."]}}